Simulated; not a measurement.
{"formula": "La2Cu3Ga5", "space_group": "Ibam", "property": "orbital make-up of the electronic states", "method": {"name": "r²SCAN, with Löwdin's projections of the states", "program": "our DFT code", "known_error": "In our tests on 61 crystals, our DFT code and VASP agreed within 0.05 eV on a centre and 1 point on a share nine times in ten, but another choice of orbitals often changes a share by 10 to 60% of itself, and typically moves a centre by 0.1 eV, or by 0.3 for an early metal's d and 0.7 for a metal's p."}, "notes": ["Our DFT code projects the states on free atoms' orbitals, made orthogonal by Löwdin's method, and our own script averages over energy, so counts and shares are approximate.", "A shell's centre is the mean energy of the middle 80% of its filled states, over all its element's atoms, and its marks are the means around their 10% and 90% points. Its count includes its share of the bonds, so a formally empty shell has one too.", "Energies are from the Fermi level, and states are counted down to −12 eV, or −17 for La 5d, Ga 4s and Ga 4p. A shell may have gaps between its marks, so its centre is a mean and needn't be a level. Weight in a distant band can pull a mark far out, and the centre too.", "Densities of states are of both spins, and are converged to about 5%, except beside narrow peaks and in dips. Those at the Fermi level are averaged over about 0.1 eV, so beside a steep edge they take in its tail.", "The rest of the states lies in shells that aren't named, such as most elements' outer s, or in no orbital, as between the atoms. Most metals' empty p shells aren't projected on, so their neighbours' counts and shares take in part of that weight.", "The d shell of La is wide enough to take in part of the neighbours' states, so its weight in the filled states and at the Fermi level can be too high.", "The f shell of La is empty in the free atom, so its count is mixed in from other states, and its weight in the filled states and at the Fermi level depends much on the projection."], "caution": "The crystal's structure or ground state is in some doubt; see the notes after the results.", "structure": {"cell": {"a": 10.259, "b": 12.071, "c": 6.025}, "sites": [["La", "8j", 0.2457, 0.3726, 0], ["Cu", "4a", 0, 0, 0.25], ["Cu", "8j", 0.1225, 0.6268, 0], ["Ga", "4b", 0.5, 0, 0.25], ["Ga", "8g", 0, 0.2465, 0.25], ["Ga", "8j", 0.139, 0.1148, 0]], "relaxed_in": "r²SCAN", "starting_structure": "a calculated one from the Alexandria database"}, "values": {"filled_shells": {"La 5d": {"electrons_per_atom": 2.2, "centre_eV": -2.26, "lower_mark_eV": -6.8, "upper_mark_eV": -0.3}, "La 4f": {"electrons_per_atom": 0.2, "centre_eV": -1.7, "lower_mark_eV": -4.7, "upper_mark_eV": -0.2}, "Cu 3d": {"electrons_per_atom": 9.7, "centre_eV": -3.24, "lower_mark_eV": -3.9, "upper_mark_eV": -2.4}, "Ga 4s": {"electrons_per_atom": 1.1, "centre_eV": -6.32, "lower_mark_eV": -9.0, "upper_mark_eV": -2.1}, "Ga 4p": {"electrons_per_atom": 2.3, "centre_eV": -2.77, "lower_mark_eV": -7.4, "upper_mark_eV": -0.5}}, "states_at_the_fermi_level_per_eV_per_atom": 0.4, "mean_states_per_eV_per_atom_in_ranges_from_the_fermi_level": {"−1.5 to 0 eV": 0.56, "−0.3 to 0 eV": 0.46, "0 to 0.3 eV": 0.36, "0 to 1.5 eV": 0.29}, "shares_at_the_fermi_level_percent": {"Ga 4p": 39, "La 5d": 38, "Cu 3d": 9, "Ga 4s": 4, "La 4f": 4, "the rest": 6}, "states_at_the_fermi_level_per_eV_per_atom_of_its_element": {"La 5d": 0.76, "La 4f": 0.075, "Cu 3d": 0.12, "Ga 4s": 0.032, "Ga 4p": 0.31}}, "ground_state": {"method": "r²SCAN", "program": "our DFT code", "energy_above_hull_meV_per_atom": 0, "magnetic_order": "none"}, "notes_on_the_results": {"notes": ["Within 1.5 eV of the Fermi level the density of states, per eV and atom and averaged over about 0.1 eV, is highest (0.66) at −0.90 eV. Within 1.5 eV of the Fermi level it is lowest (0.26) at +1.10 eV.", "The remaining notes are on the crystal's structure and ground state.", "Learned potentials relaxed some other structures of this formula and put them higher, and DFT didn't calculate them, so one may still be lower."]}, "run_times": {"this_property": ["Our DFT code, r²SCAN single point with density of states (20 atoms, 7×7×7 k-mesh, 13×13×13 k-mesh for the density of states): 4.4 min on 16 vCPUs (Intel Xeon)."]}}